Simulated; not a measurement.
{"formula": "Ca2Mg5Si8O22(OH)2", "space_group": "C2/m", "property": "the electronic and static permittivities, Born charges and optical vibrations at Γ", "method": {"name": "the dielectric response, starting from the crystal as relaxed in HSE06", "program": "our DFT code", "run_in": "HSE06", "as_run": ["Our DFT code calculated the response to a field and the vibrations at Γ by perturbation theory in HSE06, for the relaxed crystal. The force constants come from a coarser k-mesh than usual, and are corrected by the change that r²SCAN shows between the two."], "by_quantity": ["birefringence: HSE06, of the electrons alone, at long wavelengths; in size", "refractive index: HSE06, of the electrons alone, at long wavelengths"], "in_general": "Perturbation theory gives the electronic permittivity and, except in most magnets, the Born charges. Where it can't take the ground state's functional, another stands in. Harmonic vibrations give the ions' part. Against measurements, r²SCAN's electronic permittivity was typically 5% off (HSE06's 2%), at worst 31% high or 66% low, and the top frequency 3%. Across 120 crystals, r²SCAN's static permittivity was typically 4% off below 20, and 21% above. Our DFT code gives the electrons' response and force constants. A repeat uses VASP. Our own scripts take slopes where runs give only forces or Berry phases, impose symmetry and sum rules, find the modes, and apply Gonze and Lee's formulas."}, "notes": ["Our DFT code calculated the response to a field and the vibrations at Γ by perturbation theory in HSE06, for the relaxed crystal. The force constants come from a coarser k-mesh than usual, and are corrected by the change that r²SCAN shows between the two."], "structure": {"cell": {"a": 9.904, "b": 18.066, "c": 5.289, "beta": 104.42}, "sites": [["Ca", "4g", 0, 0.2779, 0], ["Mg", "2c", 0, 0, 0.5], ["Mg", "4g", 0, 0.088, 0], ["Mg", "4h", 0, 0.1772, 0.5], ["H", "4i", 0.2081, 0, 0.2642], ["Si", "8j", 0.213, 0.3288, 0.6982], ["Si", "8j", 0.2227, 0.4157, 0.2064], ["O", "4i", 0.1084, 0, 0.2144], ["O", "4i", 0.3329, 0, 0.7902], ["O", "8j", 0.1103, 0.0865, 0.7167], ["O", "8j", 0.1186, 0.1721, 0.2232], ["O", "8j", 0.1335, 0.2528, 0.707], ["O", "8j", 0.1568, 0.3665, 0.4054], ["O", "8j", 0.159, 0.381, 0.9159]], "relaxed_in": "HSE06", "starting_structure": "a measured one from the Crystallography Open Database"}, "values": {"electronic_permittivity": 2.56, "static_permittivity": 6.6, "refractive_index": 1.599, "birefringence": 0.03, "lowest_optical_vibration_at_Γ_in_cm⁻¹": 76, "highest_vibration_at_Γ_without_the_longitudinal_shift_in_cm⁻¹": 3898, "highest_vibration_at_Γ_with_the_longitudinal_shift_in_cm⁻¹": 3898}, "notes_on_the_results": {"notes": ["Electronic permittivity ε∞, with the ions held: 2.56 along b, and from 2.51 to 2.60 in the plane of a and c, with a mean of 2.56. Well below the gap and above the vibrations, the mean gives a refractive index of 1.599, and the birefringence is 0.030.", "Born charges in e, as means over directions, with their range over an element's sites: Ca +2.39, Mg +2.03 to +2.11, H +0.37, Si +3.13 to +3.26, O −1.79 to −1.37.", "Static permittivity, with the ions free and the cell held: 6.38 along b, and from 5.98 to 7.40 in the plane of a and c, with a mean of 6.59. Of the 4.03 that the ions add to the mean, 0.62 comes from the vibration at 452 cm⁻¹ (kinetic energy 66% O and 23% Si), 0.43 from that at 455 cm⁻¹ (64% O and 26% Si) and 0.41 from that at 128 cm⁻¹ (57% Ca and 36% O). The polar vibrations' mean frequency, weighted by what each adds and taken over inverse squares, is 256 cm⁻¹.", "Optical vibrations at Γ, without the longitudinal shift, run from 76 to 3898 cm⁻¹, and number 120. The lowest one's kinetic energy is 46% O, 26% Ca and 24% Si, and the highest one's 94% H. With the field that a long polar wave brings, the highest frequency in any direction is 3898 cm⁻¹."]}, "run_times": {"this_calculation": ["Our DFT code, HSE06 DFPT Γ-point phonons with their ground state (41 atoms, 12 k-points): 30 min on 32 vCPUs (AMD EPYC).", "Our DFT code, r²SCAN DFPT Γ-point phonons with their ground state, 2 runs (41 atoms): 64 s (12 k-points) and 2.1 min (24 k-points) on 16 vCPUs (Intel Xeon).", "Our DFT code, HSE06 single point (41 atoms, 9 k-points): 31 s on 16 vCPUs (Intel Xeon).", "Our DFT code, HSE06 DFPT permittivity and Born charges with their ground state (41 atoms, 9 k-points): 5.8 min on 16 vCPUs (AMD EPYC).", "Together these used 18 vCPU-hours."]}}